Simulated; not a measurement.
{"formula": "C12H6Li2O4", "space_group": "P2_1/c", "property": "band gap", "method": {"name": "HSE06, without phonons or spin–orbit coupling, but for the values that name the coupling", "program": "dft", "known_error": "In our tests on 150 semiconductors to which it gave 1 to 4 eV, HSE06 missed the measured gap by 0.3 eV on average, and was up to about 1 eV too narrow in ionic ones."}, "notes": ["HSE06's band edges were sought on its k-mesh, at points where the ground state's bands lie at or near their edges, and where its own levels pointed to a narrower gap. So a place that symmetry doesn't fix is usually taken from those bands, and is only rough.", "Coordinates of k are in the reciprocal axes of the conventional cell."], "caution": "The crystal's structure or ground state is in some doubt; see the notes after the results.", "structure": {"cell": {"a": 10.192, "b": 5.347, "c": 8.355, "beta": 100.76}, "sites": [["Li", "4e", 0.014, 0.1144, 0.147], ["H", "4e", 0.2732, 0.1774, 0.208], ["H", "4e", 0.2979, 0.6449, 0.4416], ["H", "4e", 0.497, 0.0545, 0.1673], ["C", "4e", 0.1401, 0.611, 0.1127], ["C", "4e", 0.2713, 0.5258, 0.0759], ["C", "4e", 0.3281, 0.2032, 0.6391], ["C", "4e", 0.3415, 0.6792, 0.9892], ["C", "4e", 0.4533, 0.2288, 0.1177], ["C", "4e", 0.4711, 0.6146, 0.9668], ["O", "4e", 0.0776, 0.0351, 0.6913], ["O", "4e", 0.1005, 0.6716, 0.5683]], "relaxed_in": "r²SCAN+rVV10", "starting_structure": "a measured one from the Crystallography Open Database"}, "values": {"band_gap_eV": 3.26, "gap_type": "indirect, but nearly direct", "valence_top_at": "zone-boundary point k = (0.5, 0.5, −0.5)", "conduction_bottom_at": "near k = (0.5, 0.37, −0.02)", "least_direct_gap_eV": 3.29, "least_direct_gap_at": "zone-boundary point k = (0.5, 0.5, −0.5)", "band_gap_with_spin_orbit_eV": 3.26}, "ground_state": {"method": "r²SCAN+rVV10", "program": "dft", "energy_above_hull_meV_per_atom": 140, "band_gap_eV": 2.64, "magnetic_order": "none"}, "notes_on_the_results": {"notes": ["Spin–orbit coupling doesn't change the gap in r²SCAN on this structure, and so is taken not to change HSE06's.", "The remaining notes are on the crystal's structure and ground state.", "Its volume ends 5% smaller than in the measured structure from which it began."]}, "run_times": {"this_property": ["HSE06 single point with band energies (48 atoms, 30 k-points, bands at 8 k-points): 45 s on 16 vCPUs (AMD EPYC).", "r²SCAN single point, 2 runs (48 atoms): 7 s (24 k-points) and 11 s (96 k-points) on 16 vCPUs (AMD EPYC).", "r²SCAN single point with band energies, 3 runs (48 atoms, 24 k-points): from 14 s (bands at 48 k-points) to 15 s (bands at 74 k-points) on 16 vCPUs (AMD EPYC), summing to 43 s.", "r²SCAN+SOC single point with band energies (48 atoms, 24 k-points, with a search for the band edges over many further k-points): 17 s on 16 vCPUs (AMD EPYC).", "Together these used 33 vCPU-minutes.", "Of these, the runs added for a study of the band edges with spin–orbit coupling (methods run: r²SCAN, r²SCAN+SOC) used 21 vCPU-minutes.", "A calculation may also rest on runs that weren't added for it."]}}